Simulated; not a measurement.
{"formula": "YZrFe6B4", "space_group": "Pmmm", "property": "magnetic ground state among collinear orders", "method": {"name": "r²SCAN", "program": "dft", "known_error": "On metals of V to Ni other than oxides and halides in our tests, it told rightly whether a magnet has a net moment or is an antiferromagnet in 82 of 96, made strong magnets' net moments 14% too large on average, and gave moments to 13 of 22 that have no magnetic order. Its competing phases and elements may have used any of our builds. Put on one zero, their energies agreed within 0.13 meV per atom in nine of ten, but about one magnetic run in fifty ended in another state."}, "notes": ["The moments are spins alone, and a site's is that within a sphere whose radius is about 0.4 of its atom's shortest bond.", "A label such as Fe1 counts that element's sites, in the structure's order.", "Moments that are too large can reverse the polarisation's sign, as they do in iron.", "r²SCAN puts the magnetic metals Cr, Fe and Co too low in energy beside many of their compounds, so one that has been made can seem unstable, most of all where that element is among its competing phases.", "In our tests r²SCAN made most magnetic metals' net moments too large, a few by over half. A weak moment can be several times too large, and even a large one may not be real."], "caution": "Some of these results are doubtful; see the notes after them.", "structure": {"cell": {"a": 3.241, "b": 4.872, "c": 8.416}, "sites": [["Y", "1a", 0, 0, 0], ["Zr", "1g", 0, 0.5, 0.5], ["Fe", "1d", 0.5, 0, 0.5], ["Fe", "1f", 0.5, 0.5, 0], ["Fe", "4v", 0.5, 0.2522, 0.2555], ["B", "2q", 0, 0, 0.3397], ["B", "2r", 0, 0.5, 0.1719]], "relaxed_in": "r²SCAN", "starting_structure": "a calculated one, made by putting other elements into a structure from the Materials Project or the Crystallography Open Database and relaxing it with the learned potential PET-OMat"}, "values": {"magnetic_order": "ferromagnetic", "kind_of_order_is_decided_in_this_method": true, "net_moment_μB_per_formula_unit": 9.19, "magnetisation_T": 0.81, "site_moments_μB": {"Y": -0.25, "Zr": -0.37, "Fe1": 1.66, "Fe2": 1.99, "Fe3": 1.86, "B1": -0.13, "B2": -0.15}, "spin_polarisation_at_fermi_level_percent": -45, "list_of_orders": [{"order": "parallel spins", "energy_meV_per_magnetic_atom": 0}, {"order": "spins opposed in none of the Fe1–Fe3 pairs at 2.42 Å, none of the Fe3–Fe3 pairs at 2.47 Å, none of the Fe2–Fe3 pairs at 2.49 Å and all of the Fe1–Fe1 pairs at 3.12 Å", "energy_meV_per_magnetic_atom": 9.7}, {"order": "spins opposed in none of the Fe1–Fe3 pairs at 2.42 Å, none of the Fe3–Fe3 pairs at 2.47 Å, all of the Fe2–Fe3 pairs at 2.49 Å and none of the Fe1–Fe1 pairs at 3.12 Å", "energy_meV_per_magnetic_atom": 48}, {"order": "spins opposed in all of the Fe1–Fe3 pairs at 2.42 Å, none of the Fe3–Fe3 pairs at 2.47 Å, all of the Fe2–Fe3 pairs at 2.49 Å and none of the Fe1–Fe1 pairs at 3.12 Å", "energy_meV_per_magnetic_atom": 82}]}, "ground_state": {"method": "r²SCAN", "program": "dft", "energy_above_hull_meV_per_atom": 170}, "notes_on_the_results": {"notes": ["By their coarse meshes of k-points, the list's energies can be several meV off.", "The polarisation is averaged over about 0.1 eV, and is negative since it favours the minority spin.", "The opposed moments on Zr are too small to count in the order's name, and over 0.5 μB they would make it ferrimagnetic.", "This is the lowest state found from 21 collinear starts. The list's distances and energies, per Fe, are from rougher runs with fewer k-points, on the structure to which parallel spins first relaxed. With the two compared states relaxed and with the full k-points, the best other state lies 5.8 meV per Fe higher. The list leaves out further states, from +54 up."]}}